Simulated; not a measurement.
{"formula": "Ti2WGa", "space_group": "P4/mmm", "property": "optical response and colour of a metal", "method": {"name": "r²SCAN", "program": "dft", "known_error": "In our tests on 21 metals, its reflectance near 633 nm missed the measured one by 4 percentage points in the median, but by 19 to 28 in copper, TiN and AuAl₂, and in an earlier test by 38 in VN."}, "notes": ["The spectrum is that of independent particles, without local fields or spin–orbit coupling. The free electrons' damping isn't calculated, but taken as 0.1 eV. The transitions between bands are smeared by 0.1 eV, and their lifetimes, which would smooth peaks and dips, are left out.", "A reflectance is a flat surface's at normal incidence, and the colour is that of its mirror reflection in daylight. They and ε are means over polarisations. The film is free-standing and has that mean ε, and the sunlight is AM1.5G. The sphere is far smaller than the wavelength, and a value for a range is a mean over photon energy. The dip is the lowest clear local minimum from 390 to 750 nm, and its place is only rough.", "The lowest plasmon is taken as the first energy at which ε₁ rises through zero with an ε₂ under 2, or under 5 if that zero is sharp. The strongest peak of energy loss can lie far higher. Over 8 eV ε₁ often grazes zero, so the plasmon can be many eV wide, and another zero could have counted. Its energy hasn't been tested against measurement."], "caution": "The crystal's structure or ground state is in some doubt; see the notes after the results.", "structure": {"cell": {"a": 3.245, "c": 6.001}, "sites": [["Ti", "2g", 0, 0, 0.2424], ["W", "1c", 0.5, 0.5, 0], ["Ga", "1d", 0.5, 0.5, 0.5]], "relaxed_in": "r²SCAN", "starting_structure": "a calculated one from the Open Quantum Materials Database"}, "values": {"unscreened_plasma_energy_of_free_electrons_eV": 4.21, "least_unscreened_plasma_energy_over_polarisations_eV": 3.53, "polarisation_of_plasmon_and_onset": "across c", "lowest_plasmon_eV": 19.47, "interband_onset_eV": null, "reflectance_percent": {"450 nm": 55, "550 nm": 51, "633 nm": 54, "650 nm": 55}, "permittivity_at_633_nm": {"ε1": 6.1, "ε2": 25}, "dip_in_reflectance": {"wavelength_nm": 560, "reflectance_percent": 51}, "interband_ε2": {"0.5 eV": 30, "0.75 eV": 28, "1 eV": 21, "1.25 eV": 19, "1.5 eV": 26, "2 eV": 24, "3 eV": 19, "5 eV": 15}, "colour_CIELAB": {"L*": 77, "a*": 2, "b*": -3, "C*": 3}, "sunlight_absorbed_by_an_opaque_piece_percent": 46, "daylight_through_a_10_nm_film_percent": 19, "width_of_hyperbolic_range_eV": 0.0, "absorption_of_a_small_sphere_in_water_um2_per_um3": {"400 to 700 nm": 10, "700 to 1350 nm": 4.1}, "mean_interband_ε2_from_800_to_2500_nm": 24}, "ground_state": {"method": "r²SCAN", "program": "dft", "energy_above_hull_meV_per_atom": 21, "magnetic_order": "none"}, "notes_on_the_results": {"notes": ["The free electrons' plasma energy is 4.21 eV (4.5 across c and 3.5 along c). The plasmon is given for light polarised across c, where the crystal conducts best. That polarisation's ε₁ first rises through zero at 1.02 eV, but with an ε₂ of 26 that is too damped to count as a plasmon. The lowest zero that is sharp, or has little loss, is the plasmon at 19.47 eV.", "Up to 8 eV, the mean ε₂ of the transitions between bands has a local peak of 28 at 1.8 eV. For light polarised across c, the ε₂ of the transitions between bands is already over 1 at 0.3 eV, the lowest energy that is looked at, so no onset is given. A clear window, in which it stays under 1 just above the plasmon, is looked for only where the plasmon lies under 5 eV.", "At 633 nm, depending on the polarisation, it reflects 52% across c and 58% along c, a contrast of 5 points by the unrounded values.", "The absorption of a small sphere of it in water has no strong, clear peak between 0.5 and 5 eV, but rises to 36 μm² per μm³ by 5 eV. The sphere's plasmon needs ε₁ near −3.5 and a small ε₂.", "From 4.17 eV to 4.70 eV, ε₁ is negative for one polarisation and positive for another, and that is the widest of several such stretches. But to count as hyperbolic it has to be larger in size than ε₂ in both, and no such range is 0.05 eV wide. Within that stretch it comes nearest at 4.52 eV, where ε is 1.0 + 14i across c and −5.3 + 20i along c.", "The remaining notes are on the crystal's structure and ground state.", "Learned potentials relaxed some other structures of this formula and put them higher, and DFT didn't calculate them, so one may still be lower."]}, "run_times": {"this_property": ["r²SCAN single point with independent-particle optics (4 atoms, 968 k-points, 35 empty bands): 99 s on 4 vCPUs (AMD EPYC 9R45)."]}}